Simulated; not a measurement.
{"formula": "Ca2Bi2Se5", "space_group": "P-3m1", "property": "Seebeck coefficient against doping and temperature", "of": {"carriers": "electrons"}, "method": {"name": "Boltzmann equation at a constant relaxation time, on r²SCAN's bands with spin–orbit coupling and without rVV10", "program": "The DFT code and BoltzTraP2 26.3.1", "known_error": "In our tests on 18 doped crystals with gaps under 1 eV in r²SCAN, it missed 76 measured coefficients by 24 μV/K in the median, and nine in ten by under 100. Our checks add no k-points between the lines that a note describes, so a value can occasionally be off by several times what they show, above all where many bands cross near an edge, as in a supercell."}, "notes": ["The undoped values hang on the gap, and the coefficient above all on the assumption that electrons and holes have the same relaxation time. At 300 K they hold only for a perfect crystal, since a real one's defects can outnumber so few carriers.", "Each mass is that of one parabolic band with as many electrons and the same conductivity or Seebeck coefficient. Those are of the electrons alone, and count the undoped crystal's own among them.", "The values without an axis are for grains of all orientations side by side.", "While one sign of carrier conducts, the coefficient depends on how the relaxation time changes with energy, and not on its length. The second set of values has scattering in proportion to the density of states, which in doped crystals missed measurements by more, nearly always falling short, and sometimes had the wrong sign.", "Doping only moves the Fermi level in the static crystal's bands, which is crude at 10²¹ per cm³. Phonon drag and polarons are left out, and whether the crystal can be so doped or so heated isn't calculated.", "The remaining notes are on the crystal's structure and ground state.", "The ground state's two gaps alone don't show whether spin–orbit coupling has inverted the bands.", "Without spin–orbit coupling, the gap in r²SCAN+rVV10 of a compound of Pb, Bi or Po can be far wider than the real one, as it is in PbTe and Bi₂Te₃.", "With spin–orbit coupling a gap in r²SCAN+rVV10 is usually too narrow, unless the bands are inverted, so it needn't be nearer the real one than the gap without."], "caution": "Some of these results are doubtful; see the notes after them.", "structure": {"cell": {"a": 4.163, "c": 16.638}, "sites": [["Ca", "2d", "1/3", "2/3", 0.1027], ["Bi", "2c", 0, 0, 0.3227], ["Se", "1a", 0, 0, 0], ["Se", "2d", "1/3", "2/3", 0.4147], ["Se", "2d", "1/3", "2/3", 0.7955]], "relaxed_in": "r²SCAN+rVV10", "starting_structure": "a calculated one, made by putting other elements into a structure from the Materials Project or the Crystallography Open Database and relaxing it with the learned potential PET-OMat"}, "values": {"net_doping_per_cm3": [1e+18, 1e+19, 1e+20, 1e+21], "seebeck_coefficient_microvolt_per_K": {"300 K": [-338, -160, -61, null], "600 K": [-438, -266, -123, null], "900 K": [-209, -320, -173, null]}, "seebeck_coefficient_with_scattering_by_density_of_states_microvolt_per_K": {"300 K": [-270, -91, -15, null], "600 K": [-361, -178, -46, null], "900 K": [-237, -234, -88, null]}, "seebeck_coefficient_by_axis_microvolt_per_K": {"a": {"300 K": [-341, -164, -65, null], "600 K": [-444, -273, -128, null], "900 K": [-209, -325, -177, null]}, "c": {"300 K": [-318, -129, 60, null], "600 K": [-376, -190, -9, null], "900 K": [-208, -227, -59, null]}}, "conductivity_over_relaxation_time_1e18_per_ohm_m_s": {"300 K": [0.085, 0.75, 4.1, null], "600 K": [0.059, 0.54, 3.9, null], "900 K": [0.14, 0.45, 3.6, null]}, "conductivity_over_relaxation_time_by_axis_1e18_per_ohm_m_s": {"a": {"300 K": [0.11, 1.0, 5.9, null], "600 K": [0.081, 0.74, 5.6, null], "900 K": [0.2, 0.64, 5.3, null]}, "c": {"300 K": [0.032, 0.27, 0.39, null], "600 K": [0.016, 0.13, 0.42, null], "900 K": [0.024, 0.077, 0.35, null]}}, "undoped_seebeck_coefficient_microvolt_per_K": {"300 K": -289, "600 K": -147, "900 K": -119}, "undoped_seebeck_coefficient_with_scattering_by_density_of_states_microvolt_per_K": {"300 K": -588, "600 K": -293, "900 K": -191}, "undoped_seebeck_coefficient_by_axis_microvolt_per_K": {"a": {"300 K": -278, "600 K": -139, "900 K": -117}, "c": {"300 K": -366, "600 K": -243, "900 K": -152}}, "undoped_conductivity_over_relaxation_time_1e18_per_ohm_m_s": {"300 K": 3.1e-05, "600 K": 0.014, "900 K": 0.13}, "undoped_conductivity_over_relaxation_time_by_axis_1e18_per_ohm_m_s": {"a": {"300 K": 4.1e-05, "600 K": 0.019, "900 K": 0.18}, "c": {"300 K": 1.1e-05, "600 K": 0.0032, "900 K": 0.02}}, "undoped_carriers_of_each_sign_per_cm3": {"300 K": 230000000000000.0, "600 K": 1.5e+17, "900 K": 1.8e+18}, "fermi_level_above_the_conduction_band_bottom_eV": {"300 K": [-0.04, 0.04, 0.17, null], "600 K": [-0.15, -0.02, 0.14, null], "900 K": [-0.22, -0.1, 0.11, null]}, "conductivity_mass_in_electron_masses": {"300 K": [0.33, 0.37, 0.69, null], "600 K": [0.49, 0.52, 0.72, null], "900 K": [0.63, 0.65, 0.78, null]}, "seebeck_mass_in_electron_masses": {"300 K": [0.3, 0.31, 0.45, null], "600 K": [0.37, 0.39, 0.5, null], "900 K": [0.46, 0.47, 0.54, null]}, "highest_power_factor_over_relaxation_time_1e10_W_per_m_K2_s": {"300 K": 2.1, "600 K": 6.7, "900 K": 12}, "doping_at_that_power_factor_per_cm3": {"300 K": 4e+20, "600 K": 3e+20, "900 K": 3e+20}, "seebeck_coefficient_at_that_power_factor_microvolt_per_K": {"300 K": -43, "600 K": -83, "900 K": -119}, "with_a_coefficient_of_at_least_100_microvolt_per_K": {"highest_power_factor_over_relaxation_time_1e10_W_per_m_K2_s": {"300 K": 1.9, "600 K": 6.4}, "doping_at_that_power_factor_per_cm3": {"300 K": 1e+19, "600 K": 2e+20}, "seebeck_coefficient_at_that_power_factor_microvolt_per_K": {"300 K": -145, "600 K": -100}}, "gap_of_these_bands_eV": 0.53}, "ground_state": {"method": "r²SCAN+rVV10", "program": "dft", "energy_above_hull_meV_per_atom": 15, "magnetic_order": "none"}, "notes_on_the_results": {"notes": ["The undoped crystal's own electrons and holes change the coefficient by 10 μV/K or more up to 10¹⁸ per cm³ at 600 K and up to 10¹⁹ at 900 K, and the second set's often at heavier doping and lower temperature too. Those values hang on the gap, and on giving electrons and holes the same relaxation time. r²SCAN usually makes a gap too narrow. HSE06 gives these bands a gap of 0.72 eV.", "The bands have a gap of 0.53 eV, against a gap of 1.23 eV without spin–orbit coupling.", "The sums count the calculated bands' states within 1.2 eV of the band edges, with BoltzTraP2's limit on the Fermi function's argument (fd._FD_XMAX) set to 60. For the second set, our script finds the mean squared velocity at each energy in bins of 0.005 meV, on up to eight randomly shifted k-meshes.", "BoltzTraP2 interpolated the bands from 386 k-points that symmetry leaves distinct, and misses further points near the edges by about 1 meV. The crystal's lattice planes lie up to 16.6 Å apart, so each k-point near a band edge was put on a line of 16 across the zone, at right angles to those planes. As a check, the sums were repeated with lines of half as many, and with a Fourier series that is smoother from one line to the next, each time with other random shifts. That changes the given tables of Seebeck coefficients and conductivities by 1% or less, with a coefficient's size taken as at least 86 μV/K and at most 500.", "A null Seebeck coefficient at one doping is where the Fermi level would lie over 0.5 eV beyond the gap, which wasn't calculated.", "The highest power factor is sought among the dopings of 10¹⁷ to 10²¹ per cm³ that give the coefficient the carriers' own sign, and leave the Fermi level within 0.5 eV of the gap. At 300 and 600 K its coefficient is under 100 μV/K in size, so the carriers' own conduction of heat would leave a poor thermoelectric."]}, "run_times": {"this_property": ["r²SCAN single point, 2 runs (9 atoms): 6 s (36 k-points) and 13 s (225 k-points) on 4 vCPUs (AMD EPYC).", "r²SCAN single point with band energies, 2 runs (9 atoms, 36 k-points): 7 s (bands at 5 k-points) and 18 s (bands at 59 k-points) on 4 vCPUs (AMD EPYC).", "r²SCAN+SOC single point with band energies, 3 runs (9 atoms, 36 k-points): from 9 s (bands at 15 k-points) to 15 s (bands at 27 k-points) on 16 vCPUs (AMD EPYC), summing to 36 s.", "r²SCAN+SOC single point with band energies, 2 runs (9 atoms, 36 k-points, bands at 169 k-points): 4.8 to 6.1 min each on 4 vCPUs (Intel Xeon).", "BoltzTraP2, band interpolation and Boltzmann transport, 3 runs (9 atoms, 7 bands): from 24 s (202 irreducible k-points) to 45 s (386 irreducible k-points) on 4 vCPUs (AMD EPYC), summing to 1.9 min.", "Together these used 64 vCPU-minutes."]}}